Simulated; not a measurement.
{"material": "amorphous SiO₂/largely crystalline HfO₂ with an oxide layer of Po, at 10.9×10¹⁴ cations/cm²", "family": "thinner and thicker dipole layers between amorphous silica and largely crystalline hafnia", "design": {"dopant": "Po", "codopant": null, "share": 50, "cations": 12}, "added_cations_1e14_per_cm2": {"Po": 10.88}, "method": "Learned potentials made this structure. NEP89 quenched the two films, and PET-MAD relaxed them, and then, with every mass set to 25 u, melted the middle of the stack at 5000 K, held it at 3200 K for 4.5 ps, cooled it to 1400 K in 9 ps and then to 100 K, and relaxed it. r²SCAN at 500 eV (PAW, Γ point, dipole correction) then relaxed it for up to 12 steps, towards 0.12 eV/Å. Atoms tagged 0 stayed where the potentials put them, and those tagged 2 moved as one body. The undoped stacks' and crystalline oxides' values were calculated beforehand in the DFT code, with the same PAW files. A threshold shift is the vacuum step of a blank, which is the same stack with a layer of HfO₂, less this stack's. The blank's layer has as many cations as this one. What HSE06 adds to the blank is taken from a blank with eight. No cell was tested for whether bonds still join the silica to the hafnia.", "check_against_measurements": "At this dose the method failed its check. With La, Al and Y, mean shifts from the blank were 0.37 V off, where predicting no shift gives 0.29, though the three came out in the measured order. From the stack with no layer, which wasn't the check's zero, they were 0.20 V off. The measured values were interpolated or scaled from other doses, and the other elements and quantities are unchecked at this one. No measured shift was compared for Po.", "limits": "There is no silicon channel, gate metal or fixed charge, and the layer was put at the interface by hand. The potentials have no explicit long-range electrostatics. PET-MAD's energies favour large dipoles more than r²SCAN's do, so it probably exaggerates differences between layers. The slab's free faces can set its gap. The melt's height is fixed by an assumed volume for each oxide, which the added thickness mostly repeats.", "note": "This is one small glass. Its step scatters from glass to glass by 0.6 to 1.2 V, depending on the layer, so only the mean of many is a prediction. A state's shares are as the DFT code divides it among the atoms, and another division would give other shares.", "zero_of_the_shifts": "The blank only adds HfO₂ to HfO₂, which should shift nothing, yet its vacuum step lies 0.41 ± 0.05 V from that of the stack with no layer, for an unknown cause. So the zero of these shifts is unsure by about that much, and those from the blank were mostly more negative than the measured ones.", "threshold_shift_of_all_cells_V": {"mean": -0.994, "standard_error": 0.062, "cells": 125, "mean_from_the_stack_with_no_layer": -0.578}, "r2SCAN": {"vacuum_step_hafnia_less_silica_eV": -0.815, "slab_gap_eV": 3.041, "highest_filled_state_shares": {"O": 0.95, "Si": 0.0, "Hf": 0.05, "Po": 0.01}, "lowest_empty_state_shares": {"O": 0.5, "Si": 0.04, "Hf": 0.0, "Po": 0.46}, "threshold_shift_V": -1.132, "largest_force_left_eV_per_angstrom": 0.942, "dopants": {"Po": {"effective_coordination_number": 3.9, "oxygen_bond_angstrom": 2.097, "share_of_its_oxygens_on_Si": 0.49, "share_of_its_oxygens_on_Hf": 0.33}}, "Si_O_Si_bridges": 37, "oxygens_on_one_Si": 22, "O_O_bonds": 0}, "structure_from_the_learned_potentials": {"cell_angstrom": [10.5, 10.5, 31.0], "elements": "O O O O O Si O Si O O O O Si O Si O Si O Si O O O O Si O Si Si Si O Si O O O Si O Si Si O Si Si O O Si O O Si O Si O O O O O O O Si Si O O O O Si O O O O O O Si O O Si O O O O Hf O Hf Hf Hf Hf O O O O O O O Hf O O O O O O Hf O Hf Hf O O O O O O Hf O O O O Hf O Hf O O O Hf O Hf O O O O Hf O O O O O Hf Hf Hf O O Hf Hf O O Hf O Hf Hf Hf O O Po O Po O O O O Po Po O O Po Po O O O O Po O Po O O Po O O O Po O O Po O Po O O", "tags": "111010001010100110011111111010010001111111010010001100111010000001000010112111222221212221211121221211112122112121212222221122122212111112112112111111111111111111111111111111111111", "positions_angstrom": [[5.055, 0.769, 10.699], [2.073, 7.793, 9.851], [1.656, 9.62, 14.465], [7.817, 4.798, 7.966], [0.317, 9.695, 10.31], [1.522, 1.25, 6.215], [5.402, 3.393, 7.709], [4.64, 0.647, 6.346], [2.934, 3.437, 19.7], [2.52, 8.545, 5.395], [4.075, 4.649, 9.767], [1.077, 5.396, 6.696], [4.859, 10.392, 9.341], [9.558, 6.74, 7.927], [8.636, 4.002, 6.81], [9.342, 1.047, 9.102], [0.773, 8.196, 10.753], [3.071, 0.876, 6.101], [10.462, 2.067, 8.569], [4.568, 1.882, 12.976], [8.142, 2.93, 12.25], [10.415, 8.087, 15.798], [3.056, 10.326, 12.296], [0.662, 7.3, 17.061], [2.06, 3.9, 14.28], [7.253, 6.786, 16.096], [7.145, 8.294, 10.033], [1.106, 8.886, 6.113], [4.937, 6.745, 11.223], [4.436, 5.568, 5.714], [0.708, 10.421, 5.653], [0.683, 2.767, 9.843], [4.964, 9.688, 5.713], [10.241, 6.297, 6.508], [1.336, 2.779, 5.61], [0.168, 9.581, 15.157], [4.715, 5.112, 11.186], [0.218, 0.359, 16.184], [4.56, 0.465, 12.221], [9.338, 10.338, 10.16], [3.932, 4.794, 12.598], [9.371, 4.888, 9.973], [2.011, 4.146, 6.242], [9.982, 7.251, 10.949], [1.316, 8.785, 7.739], [4.153, 4.334, 8.194], [8.815, 0.368, 11.591], [5.995, 3.208, 6.185], [0.04, 7.7, 5.73], [4.352, 5.691, 7.335], [2.353, 6.587, 19.14], [8.329, 9.264, 9.546], [7.597, 3.036, 6.079], [9.241, 5.176, 5.841], [3.267, 10.049, 9.397], [2.42, 9.107, 13.137], [7.075, 4.105, 12.593], [9.753, 3.099, 7.551], [7.223, 8.222, 11.689], [5.626, 4.54, 5.32], [3.855, 8.33, 7.634], [4.02, 8.399, 6.004], [4.667, 7.1, 5.268], [5.421, 1.825, 5.581], [1.115, 1.322, 7.76], [5.791, 9.056, 9.522], [2.792, 3.655, 7.595], [5.012, 0.698, 7.931], [2.661, 8.774, 8.657], [3.067, 4.83, 5.2], [1.309, 8.275, 12.308], [8.626, 5.834, 8.896], [9.091, 3.134, 21.742], [3.737, 4.663, 17.251], [2.444, 2.056, 25.798], [7.841, 5.282, 19.605], [4.359, 10.072, 21.648], [7.647, 10.358, 20.085], [7.694, 8.453, 25.371], [2.442, 5.867, 24.276], [0.694, 8.454, 25.374], [0.694, 3.203, 25.374], [7.694, 6.98, 23.983], [2.428, 3.011, 22.266], [0.693, 9.705, 23.789], [4.906, 9.506, 19.776], [0.694, 1.732, 23.984], [5.945, 7.308, 25.798], [0.694, 4.455, 23.791], [5.27, 7.125, 20.872], [9.442, 9.747, 25.745], [7.436, 7.844, 17.273], [8.252, 5.515, 16.473], [2.678, 1.742, 15.386], [9.443, 2.056, 25.797], [0.619, 4.862, 20.034], [4.194, 8.453, 25.375], [7.693, 1.73, 23.983], [2.079, 4.646, 18.321], [5.943, 5.867, 24.276], [1.005, 5.699, 16.813], [7.396, 0.115, 17.428], [5.749, 6.139, 16.171], [10.054, 7.086, 18.303], [2.443, 7.306, 25.8], [1.577, 4.953, 11.411], [5.942, 0.618, 24.273], [9.443, 7.306, 25.799], [6.332, 3.207, 21.506], [2.443, 0.101, 22.253], [4.191, 4.453, 23.792], [0.584, 10.281, 21.521], [7.693, 9.704, 23.788], [3.23, 8.673, 18.79], [4.192, 9.703, 23.79], [3.329, 8.041, 20.98], [2.441, 9.748, 25.748], [2.443, 0.618, 24.274], [0.694, 6.981, 23.985], [9.444, 0.618, 24.272], [5.943, 2.057, 25.798], [5.943, 4.499, 25.75], [1.751, 9.884, 19.813], [9.188, 0.499, 22.15], [7.693, 3.202, 25.374], [4.194, 1.731, 23.985], [2.19, 5.552, 22.08], [4.193, 6.979, 23.987], [7.691, 4.454, 23.791], [2.44, 4.498, 25.751], [7.817, 4.78, 21.611], [9.444, 5.867, 24.275], [7.835, 9.103, 21.641], [6.377, 3.769, 14.009], [4.724, 5.112, 20.255], [7.665, 1.705, 21.229], [4.161, 3.401, 21.367], [9.443, 4.496, 25.747], [8.014, 2.375, 19.331], [2.323, 1.493, 19.382], [5.944, 9.748, 25.747], [0.65, 3.691, 21.792], [6.556, 9.097, 18.517], [4.194, 3.202, 25.375], [4.987, 7.161, 18.732], [9.5, 9.741, 14.05], [0.685, 2.426, 15.676], [9.543, 5.676, 22.162], [1.245, 6.848, 20.867], [9.169, 2.507, 16.733], [4.031, 1.448, 20.605], [3.534, 8.026, 13.588], [1.365, 2.743, 17.854], [5.582, 7.733, 12.98], [9.118, 7.072, 12.994], [7.526, 7.353, 14.604], [5.809, 8.571, 22.16], [9.282, 5.104, 18.192], [4.401, 3.107, 14.589], [10.267, 1.965, 13.689], [3.037, 0.305, 17.862], [9.824, 8.671, 21.37], [6.109, 0.584, 22.161], [5.465, 5.26, 18.098], [7.791, 5.591, 12.533], [8.496, 1.072, 13.434], [5.234, 1.556, 15.789], [0.702, 1.702, 20.632], [3.877, 0.02, 16.018], [7.104, 7.847, 20.16], [7.443, 6.817, 9.461], [5.54, 9.87, 12.958], [10.355, 3.833, 11.384], [1.936, 8.258, 17.284], [6.193, 5.879, 22.185], [8.994, 1.056, 18.146], [4.854, 9.168, 17.286], [2.041, 5.622, 13.299], [6.06, 4.23, 11.333], [10.335, 5.45, 13.391]]}, "structure_after_r2SCAN": {"cell_angstrom": [10.5, 10.5, 31.0], "elements": "O O O O O Si O Si O O O O Si O Si O Si O Si O O O O Si O Si Si Si O Si O O O Si O Si Si O Si Si O O Si O O Si O Si O O O O O O O Si Si O O O O Si O O O O O O Si O O Si O O O O Hf O Hf Hf Hf Hf O O O O O O O Hf O O O O O O Hf O Hf Hf O O O O O O Hf O O O O Hf O Hf O O O Hf O Hf O O O O Hf O O O O O Hf Hf Hf O O Hf Hf O O Hf O Hf Hf Hf O O Po O Po O O O O Po Po O O Po Po O O O O Po O Po O O Po O O O Po O O Po O Po O O", "tags": "111010001010100110011111111010010001111111010010001100111010000001000010112111222221212221211121221211112122112121212222221122122212111112112112111111111111111111111111111111111111", "positions_angstrom": [[5.142, 0.783, 10.646], [2.082, 7.815, 9.861], [1.769, 9.823, 14.364], [7.817, 4.798, 7.966], [0.322, 9.759, 10.334], [1.522, 1.25, 6.215], [5.402, 3.393, 7.709], [4.64, 0.647, 6.346], [3.141, 3.739, 19.589], [2.52, 8.545, 5.395], [4.124, 4.679, 9.767], [1.077, 5.396, 6.696], [4.878, 10.383, 9.322], [9.558, 6.74, 7.927], [8.636, 4.002, 6.81], [9.327, 1.073, 9.097], [0.797, 8.261, 10.75], [3.071, 0.876, 6.101], [10.462, 2.067, 8.569], [4.664, 1.939, 12.901], [8.311, 3.1, 12.186], [10.597, 8.262, 15.672], [3.141, 10.38, 12.2], [0.931, 7.527, 16.91], [2.134, 4.008, 14.157], [7.448, 7.094, 15.977], [7.167, 8.311, 10.02], [1.106, 8.886, 6.113], [5.023, 6.837, 11.192], [4.436, 5.568, 5.714], [0.708, 10.421, 5.653], [0.683, 2.792, 9.835], [4.964, 9.688, 5.713], [10.241, 6.297, 6.508], [1.336, 2.779, 5.61], [0.301, 9.779, 15.081], [4.804, 5.207, 11.148], [0.343, 0.542, 16.107], [4.646, 0.513, 12.165], [9.33, 10.381, 10.167], [4.035, 4.919, 12.574], [9.363, 4.931, 10.014], [2.011, 4.146, 6.242], [10.017, 7.306, 10.932], [1.316, 8.785, 7.739], [4.153, 4.334, 8.194], [8.781, 0.434, 11.583], [5.995, 3.208, 6.185], [0.04, 7.7, 5.73], [4.352, 5.691, 7.335], [2.572, 6.867, 18.964], [8.358, 9.282, 9.543], [7.597, 3.036, 6.079], [9.241, 5.176, 5.841], [3.284, 10.043, 9.399], [2.502, 9.195, 13.079], [7.198, 4.231, 12.536], [9.753, 3.099, 7.551], [7.282, 8.275, 11.67], [5.626, 4.54, 5.32], [3.855, 8.33, 7.634], [4.02, 8.399, 6.004], [4.667, 7.1, 5.268], [5.421, 1.825, 5.581], [1.115, 1.322, 7.76], [5.81, 9.051, 9.496], [2.792, 3.655, 7.595], [5.012, 0.698, 7.931], [2.661, 8.774, 8.657], [3.067, 4.83, 5.2], [1.349, 8.349, 12.302], [8.626, 5.834, 8.896], [9.401, 3.468, 21.567], [4.054, 4.871, 17.147], [2.75, 2.39, 25.586], [8.109, 5.577, 19.392], [4.645, 10.374, 21.451], [7.929, 10.668, 19.906], [7.999, 8.788, 25.159], [2.748, 6.201, 24.063], [0.999, 8.789, 25.161], [1.0, 3.537, 25.161], [8.0, 7.314, 23.771], [2.747, 3.302, 22.143], [0.998, 10.039, 23.576], [5.161, 9.815, 19.572], [1.0, 2.066, 23.771], [6.25, 7.643, 25.585], [1.0, 4.789, 23.578], [5.533, 7.432, 20.709], [9.747, 10.082, 25.532], [7.71, 8.145, 17.139], [8.5, 5.842, 16.258], [2.836, 1.868, 15.235], [9.748, 2.39, 25.584], [0.802, 5.12, 19.793], [4.5, 8.787, 25.162], [7.998, 2.065, 23.77], [2.362, 4.943, 18.174], [6.248, 6.201, 24.063], [1.293, 5.942, 16.604], [7.64, 0.443, 17.257], [5.961, 6.431, 16.07], [10.341, 7.286, 18.158], [2.749, 7.641, 25.587], [1.646, 5.109, 11.35], [6.248, 0.952, 24.06], [9.749, 7.641, 25.586], [6.639, 3.537, 21.336], [2.746, 0.437, 22.034], [4.497, 4.787, 23.58], [0.882, 10.576, 21.346], [7.998, 10.038, 23.575], [3.461, 8.911, 18.671], [4.497, 10.037, 23.578], [3.628, 8.354, 20.798], [2.746, 10.082, 25.535], [2.748, 0.952, 24.061], [0.999, 7.316, 23.772], [9.749, 0.953, 24.06], [6.249, 2.392, 25.586], [6.248, 4.833, 25.537], [1.992, 10.15, 19.636], [9.488, 0.804, 21.936], [7.999, 3.537, 25.161], [4.499, 2.065, 23.772], [2.379, 5.862, 21.83], [4.499, 7.314, 23.775], [7.997, 4.788, 23.578], [2.746, 4.832, 25.538], [8.117, 5.094, 21.413], [9.749, 6.202, 24.062], [8.118, 9.411, 21.461], [6.522, 3.807, 13.937], [4.992, 5.384, 20.084], [7.958, 2.021, 21.08], [4.454, 3.688, 21.221], [9.748, 4.831, 25.534], [8.251, 2.698, 19.176], [2.615, 1.78, 19.213], [6.249, 10.083, 25.534], [0.988, 3.965, 21.603], [6.816, 9.416, 18.364], [4.499, 3.537, 25.162], [5.25, 7.429, 18.591], [9.602, 9.928, 13.999], [0.917, 2.607, 15.579], [9.864, 6.056, 21.901], [1.306, 7.062, 20.696], [9.37, 2.826, 16.624], [4.329, 1.763, 20.409], [3.603, 8.112, 13.535], [1.636, 3.032, 17.65], [5.686, 7.799, 12.98], [9.196, 7.185, 12.954], [7.592, 7.708, 14.474], [6.104, 8.892, 21.973], [9.526, 5.334, 17.96], [4.543, 3.204, 14.487], [10.401, 2.085, 13.557], [3.304, 0.568, 17.707], [10.12, 8.954, 21.184], [6.409, 0.898, 21.952], [5.717, 5.524, 17.983], [7.828, 5.75, 12.602], [8.648, 1.236, 13.409], [5.42, 1.698, 15.677], [1.005, 2.004, 20.457], [4.094, 0.154, 15.879], [7.38, 8.157, 19.984], [7.46, 6.83, 9.464], [5.596, 9.915, 12.941], [10.461, 3.889, 11.331], [2.176, 8.534, 17.102], [6.509, 6.2, 21.981], [9.21, 1.379, 18.02], [5.122, 9.398, 17.099], [2.117, 5.742, 13.224], [6.17, 4.348, 11.289], [10.428, 5.604, 13.389]]}, "run_times": ["melt and quench of 2 cells with the learned potential PET-MAD, 64 runs (180 atoms): 2,282 to 5,614 s each on 4 vCPUs (AMD EPYC, Intel Xeon).", "r²SCAN relaxation, 125 runs (180 atoms): 620 to 2,383 s each on 16 vCPUs (AMD EPYC, Intel Xeon).", "HSE06 single point, 4 runs (180 atoms): 995 to 1,113 s each on 16 vCPUs (AMD EPYC)."]}